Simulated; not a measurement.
{"material": "amorphous SiO₂/largely crystalline HfO₂ with an oxide layer of Sn", "family": "dipole layers between amorphous silica and largely crystalline hafnia", "design": {"dopant": "Sn", "codopant": null, "share": 50}, "added_cations_1e14_per_cm2": {"Sn": 7.26}, "method": "Learned potentials made this structure. NEP89 quenched the two films, and PET-MAD relaxed them, and then, with every mass set to 25 u, melted the middle of the stack at 5000 K, held it at 3200 K for 4.5 ps, cooled it to 1400 K in 9 ps and then to 100 K, and relaxed it. r²SCAN at 500 eV (PAW, Γ point, dipole correction) then relaxed it for up to 12 steps, towards 0.12 eV/Å. Atoms tagged 0 stayed where the potentials put them, and those tagged 2 moved as one body. The undoped stacks' and crystalline oxides' values were calculated beforehand in the DFT code, with the same PAW files. A threshold shift is the vacuum step of a blank, which is the same stack with a layer of HfO₂, less this stack's.", "check_against_measurements": "This method missed its check: for six elements, differences between mean shifts were 0.32 V off, where 0.25 was allowed and predicting no change gives 0.44. That supports a large change's direction, and not its size. The other quantities are unchecked. No measured shift was compared for Sn.", "limits": "There is no silicon channel, gate metal or fixed charge, and the layer was put at the interface by hand. The potentials have no explicit long-range electrostatics. PET-MAD's energies favour large dipoles more than r²SCAN's do, so it probably exaggerates differences between layers. The slab's free faces can set its gap. The melt's height is fixed by an assumed volume for each oxide, which the added thickness mostly repeats.", "note": "This is one small glass. Its step scatters from glass to glass by 0.6 to 1.2 V, depending on the layer, so only the mean of many is a prediction. A state's shares are as the DFT code divides it among the atoms, and another division would give other shares.", "zero_of_the_shifts": "The blank only adds HfO₂ to HfO₂, which should shift nothing, yet its vacuum step lies 0.26 ± 0.05 V from that of the stack with no layer, for an unknown cause. So the zero of these shifts is unsure by about that much, and those from the blank were mostly more negative than the measured ones. This layer's mean shift is negative from the blank and positive from the stack with no layer, so the calculation doesn't show which way it moves a threshold.", "threshold_shift_of_all_cells_V": {"mean": -0.005, "standard_error": 0.066, "cells": 121, "mean_from_the_stack_with_no_layer": 0.246}, "r2SCAN": {"vacuum_step_hafnia_less_silica_eV": -1.619, "slab_gap_eV": 2.81, "highest_filled_state_shares": {"O": 0.96, "Si": 0.01, "Hf": 0.03, "Sn": 0.01}, "lowest_empty_state_shares": {"O": 0.57, "Si": 0.05, "Hf": 0.02, "Sn": 0.36}, "threshold_shift_V": 0.474, "largest_force_left_eV_per_angstrom": 0.098, "dopants": {"Sn": {"effective_coordination_number": 4.75, "oxygen_bond_angstrom": 2.009, "share_of_its_oxygens_on_Si": 0.45, "share_of_its_oxygens_on_Hf": 0.52}}, "Si_O_Si_bridges": 39, "oxygens_on_one_Si": 18, "O_O_bonds": 0}, "structure_from_the_learned_potentials": {"cell_angstrom": [10.5, 10.5, 29.0], "elements": "O O O O O O O O O Si O O Si Si O Si Si Si O O O O O O O Si O O O O O Si O O O O O O O O O O Si Si Si O Si O O O Si O O O Si Si O O Si Si Si O Si O Si Si O O Si O Si Si O Hf O O Hf Hf Hf O O Hf Hf O O O O Hf O O O O Hf Hf Hf Hf Hf O O O O Hf Hf O O O Hf O Hf O O O Hf Hf O O Hf O O Hf O Hf O O O Hf Hf O O O O O O Hf O O O O O O O O O O O O O Sn Sn O Sn O O O O Sn O O O Sn O O Sn O Sn O O Sn", "tags": "011011101101010001010010001001110010000111001101111111010001000001001111211122121221111211221111112221122222122211212222221212211111221222121111111111111111111111111111", "positions_angstrom": [[2.528, 2.356, 7.812], [6.027, 4.31, 12.726], [7.689, 10.071, 10.21], [9.384, 2.866, 5.539], [3.933, 2.75, 12.998], [4.062, 4.556, 11.044], [9.821, 8.757, 15.628], [5.701, 1.542, 8.197], [5.438, 2.292, 10.867], [2.524, 8.167, 9.84], [9.777, 0.232, 5.809], [2.746, 6.91, 10.811], [1.121, 2.605, 8.586], [9.899, 9.981, 14.537], [4.651, 5.591, 5.27], [5.046, 5.304, 8.424], [5.757, 1.38, 6.585], [9.184, 9.553, 9.831], [10.267, 6.33, 7.625], [7.99, 8.444, 12.302], [6.161, 8.542, 7.927], [0.676, 4.146, 8.43], [5.651, 8.037, 13.854], [8.3, 8.687, 6.258], [2.06, 7.514, 8.41], [2.782, 2.344, 6.194], [5.248, 4.752, 17.956], [6.246, 7.569, 5.484], [6.214, 5.723, 7.392], [9.311, 7.948, 10.173], [3.858, 8.966, 9.336], [8.766, 7.194, 11.529], [2.756, 3.814, 5.506], [6.211, 10.37, 6.11], [7.796, 2.365, 9.725], [10.495, 1.789, 7.745], [9.468, 9.701, 8.264], [2.093, 6.323, 6.1], [4.251, 1.66, 5.971], [4.063, 6.239, 12.976], [0.662, 2.371, 10.153], [5.883, 8.419, 10.743], [6.706, 8.83, 6.43], [8.045, 3.649, 6.126], [3.11, 5.676, 11.748], [5.037, 6.357, 15.998], [3.29, 5.213, 6.088], [6.29, 10.402, 12.521], [1.683, 0.954, 12.301], [4.909, 6.608, 9.33], [4.747, 4.829, 16.374], [5.75, 4.023, 9.086], [10.073, 10.491, 10.835], [8.105, 5.398, 17.47], [1.117, 7.121, 7.139], [4.862, 3.406, 11.9], [1.428, 1.684, 5.545], [7.371, 4.934, 5.298], [9.78, 4.975, 8.391], [0.848, 10.165, 11.814], [6.162, 5.963, 5.787], [6.855, 2.518, 6.149], [9.676, 9.382, 6.693], [8.59, 4.231, 7.566], [10.389, 1.69, 6.113], [5.275, 8.184, 9.25], [3.717, 4.89, 7.618], [0.492, 8.458, 6.448], [6.939, 9.393, 11.481], [9.342, 4.981, 9.944], [6.194, 2.518, 9.437], [6.953, 0.547, 13.861], [3.551, 8.595, 23.73], [1.428, 5.218, 16.145], [0.455, 2.131, 19.592], [8.344, 3.034, 15.914], [1.802, 2.194, 23.3], [1.803, 7.443, 23.298], [7.053, 3.606, 17.63], [7.054, 6.154, 23.667], [3.386, 4.911, 20.153], [3.551, 4.779, 22.2], [5.302, 7.442, 23.299], [2.208, 6.728, 15.089], [7.206, 2.055, 13.379], [3.724, 7.314, 19.253], [5.971, 3.861, 15.777], [0.056, 10.03, 22.199], [0.016, 10.134, 20.071], [7.576, 5.775, 14.383], [0.05, 3.345, 23.724], [5.301, 8.91, 21.911], [1.768, 3.682, 19.188], [1.855, 0.623, 19.542], [5.197, 0.937, 19.52], [4.52, 0.653, 16.393], [5.189, 5.95, 19.623], [7.044, 4.784, 19.915], [0.053, 6.156, 23.666], [3.554, 0.905, 23.673], [1.803, 3.659, 21.908], [8.313, 6.463, 19.321], [10.21, 8.704, 17.818], [8.805, 8.914, 21.907], [1.804, 0.932, 21.718], [8.806, 6.184, 21.712], [8.802, 2.192, 23.293], [0.053, 8.597, 23.724], [9.059, 1.04, 19.615], [7.05, 3.343, 23.72], [5.299, 0.931, 21.712], [7.054, 0.904, 23.663], [8.845, 6.693, 16.023], [1.567, 6.67, 19.633], [5.302, 6.182, 21.715], [5.238, 10.01, 18.107], [5.301, 2.193, 23.294], [8.802, 3.662, 21.905], [8.808, 0.934, 21.711], [0.052, 4.778, 22.198], [1.805, 6.181, 21.715], [7.053, 10.027, 22.198], [2.009, 5.46, 18.102], [3.552, 3.346, 23.726], [1.633, 8.509, 18.517], [7.051, 4.779, 22.198], [3.552, 10.028, 22.204], [0.392, 4.926, 20.073], [7.123, 0.391, 19.96], [10.138, 7.438, 19.555], [5.607, 2.027, 17.85], [3.605, 10.116, 20.118], [1.805, 8.907, 21.906], [8.804, 7.446, 23.295], [9.748, 0.283, 17.732], [3.552, 6.154, 23.67], [0.053, 0.904, 23.67], [5.3, 3.66, 21.904], [8.391, 7.892, 17.696], [7.053, 8.595, 23.723], [3.175, 2.206, 19.555], [7.5, 6.162, 11.415], [8.571, 2.528, 18.37], [6.623, 7.342, 19.586], [0.812, 3.362, 17.245], [0.096, 6.754, 16.992], [0.247, 9.523, 13.206], [6.202, 6.405, 12.883], [3.976, 7.505, 14.797], [1.779, 4.882, 12.141], [9.346, 3.108, 10.641], [1.693, 9.19, 10.798], [3.138, 1.323, 15.264], [9.978, 6.664, 12.421], [8.371, 10.357, 14.191], [2.253, 2.128, 13.776], [10.096, 5.409, 15.035], [1.124, 3.61, 14.418], [0.103, 0.872, 15.114], [9.955, 2.04, 16.648], [3.88, 9.063, 16.09], [2.712, 0.296, 17.749], [7.396, 3.76, 14.234], [5.999, 0.477, 15.146], [3.562, 8.916, 18.116], [3.296, 4.291, 16.064], [9.272, 3.618, 12.565], [0.138, 4.968, 13.175]]}, "structure_after_r2SCAN": {"cell_angstrom": [10.5, 10.5, 29.0], "elements": "O O O O O O O O O Si O O Si Si O Si Si Si O O O O O O O Si O O O O O Si O O O O O O O O O O Si Si Si O Si O O O Si O O O Si Si O O Si Si Si O Si O Si Si O O Si O Si Si O Hf O O Hf Hf Hf O O Hf Hf O O O O Hf O O O O Hf Hf Hf Hf Hf O O O O Hf Hf O O O Hf O Hf O O O Hf Hf O O Hf O O Hf O Hf O O O Hf Hf O O O O O O Hf O O O O O O O O O O O O O Sn Sn O Sn O O O O Sn O O O Sn O O Sn O Sn O O Sn", "tags": "011011101101010001010010001001110010000111001101111111010001000001001111211122121221111211221111112221122222122211212222221212211111221222121111111111111111111111111111", "positions_angstrom": [[2.528, 2.356, 7.812], [6.056, 4.123, 12.63], [7.684, 9.981, 10.216], [9.384, 2.866, 5.539], [3.946, 2.614, 12.942], [4.025, 4.385, 10.939], [9.795, 8.383, 15.541], [5.701, 1.542, 8.197], [5.442, 2.174, 10.802], [2.541, 8.104, 9.842], [9.777, 0.232, 5.809], [2.755, 6.816, 10.781], [1.121, 2.605, 8.586], [9.894, 9.65, 14.495], [4.651, 5.591, 5.27], [5.046, 5.304, 8.424], [5.757, 1.38, 6.585], [9.175, 9.475, 9.821], [10.267, 6.33, 7.625], [7.999, 8.296, 12.26], [6.161, 8.542, 7.927], [0.676, 4.146, 8.43], [5.604, 7.758, 13.81], [8.3, 8.687, 6.258], [2.06, 7.514, 8.41], [2.782, 2.344, 6.194], [5.214, 4.303, 17.754], [6.246, 7.569, 5.484], [6.214, 5.723, 7.392], [9.314, 7.862, 10.132], [3.858, 8.943, 9.356], [8.768, 7.06, 11.464], [2.756, 3.814, 5.506], [6.211, 10.37, 6.11], [7.808, 2.318, 9.669], [10.495, 1.789, 7.745], [9.468, 9.701, 8.264], [2.093, 6.323, 6.1], [4.251, 1.66, 5.971], [4.037, 5.975, 12.875], [0.674, 2.332, 10.146], [5.887, 8.312, 10.719], [6.706, 8.83, 6.43], [8.045, 3.649, 6.126], [3.071, 5.505, 11.63], [4.951, 5.957, 15.839], [3.29, 5.213, 6.088], [6.246, 10.189, 12.537], [1.648, 0.803, 12.291], [4.875, 6.594, 9.319], [4.731, 4.408, 16.174], [5.777, 4.024, 9.084], [10.063, 10.396, 10.833], [8.102, 4.962, 17.341], [1.117, 7.121, 7.139], [4.85, 3.273, 11.828], [1.428, 1.684, 5.545], [7.371, 4.934, 5.298], [9.78, 4.975, 8.391], [0.822, 10.02, 11.807], [6.162, 5.963, 5.787], [6.855, 2.518, 6.149], [9.676, 9.382, 6.693], [8.59, 4.231, 7.566], [10.389, 1.69, 6.113], [5.27, 8.162, 9.236], [3.717, 4.89, 7.618], [0.492, 8.458, 6.448], [6.943, 9.256, 11.466], [9.349, 4.941, 9.946], [6.208, 2.508, 9.411], [6.993, 0.338, 13.824], [3.538, 7.958, 23.553], [1.396, 4.791, 16.013], [0.45, 1.581, 19.423], [8.345, 2.662, 15.794], [1.789, 1.558, 23.122], [1.789, 6.807, 23.12], [7.028, 3.174, 17.488], [7.04, 5.518, 23.489], [3.389, 4.348, 19.976], [3.538, 4.143, 22.022], [5.289, 6.806, 23.121], [2.122, 6.304, 14.907], [7.296, 1.81, 13.255], [3.745, 6.78, 19.054], [5.999, 3.499, 15.599], [0.042, 9.393, 22.022], [-0.041, 9.555, 19.858], [7.57, 5.536, 14.314], [0.036, 2.708, 23.546], [5.287, 8.273, 21.733], [1.77, 3.134, 19.011], [1.841, 0.063, 19.378], [5.196, 0.41, 19.363], [4.51, 0.234, 16.278], [5.176, 5.414, 19.458], [7.022, 4.195, 19.703], [0.04, 5.519, 23.489], [3.54, 0.268, 23.495], [1.789, 3.022, 21.731], [8.331, 5.929, 19.206], [10.218, 8.258, 17.796], [8.791, 8.277, 21.729], [1.791, 0.296, 21.541], [8.792, 5.548, 21.535], [8.789, 1.556, 23.115], [0.04, 7.96, 23.546], [9.04, 0.545, 19.456], [7.036, 2.707, 23.542], [5.285, 0.294, 21.535], [7.04, 0.267, 23.486], [8.83, 6.356, 15.946], [1.584, 6.131, 19.492], [5.289, 5.545, 21.537], [5.241, 9.511, 17.932], [5.287, 1.557, 23.116], [8.788, 3.025, 21.728], [8.794, 0.297, 21.533], [0.038, 4.142, 22.02], [1.791, 5.544, 21.537], [7.039, 9.39, 22.02], [2.007, 4.954, 17.953], [3.539, 2.71, 23.548], [1.661, 8.034, 18.447], [7.038, 4.142, 22.02], [3.539, 9.392, 22.026], [0.394, 4.346, 19.904], [7.112, -0.122, 19.776], [10.173, 6.88, 19.465], [5.568, 1.574, 17.738], [3.605, 9.541, 19.94], [1.792, 8.271, 21.729], [8.79, 6.809, 23.117], [9.7, -0.182, 17.599], [3.538, 5.517, 23.492], [0.039, 0.268, 23.492], [5.286, 3.023, 21.726], [8.402, 7.456, 17.669], [7.039, 7.958, 23.546], [3.151, 1.651, 19.433], [7.488, 6.044, 11.325], [8.54, 2.057, 18.229], [6.636, 6.782, 19.508], [0.81, 2.89, 17.086], [0.104, 6.357, 16.891], [0.241, 9.268, 13.142], [6.225, 6.189, 12.823], [3.895, 7.116, 14.648], [1.711, 4.735, 11.947], [9.346, 3.043, 10.592], [1.681, 9.082, 10.79], [3.161, 0.932, 15.124], [9.95, 6.516, 12.39], [8.379, 10.098, 14.174], [2.321, 1.924, 13.739], [10.022, 5.029, 14.957], [1.145, 3.388, 14.264], [0.127, 0.512, 15.082], [9.889, 1.612, 16.574], [3.822, 8.645, 15.941], [2.717, -0.185, 17.596], [7.492, 3.513, 14.107], [6.048, 0.279, 15.109], [3.57, 8.423, 17.963], [3.282, 3.858, 15.856], [9.232, 3.526, 12.516], [0.168, 4.832, 13.102]]}, "run_times": ["melt and quench of 2 cells with the learned potential PET-MAD, 64 runs (168 atoms): 2,210 to 6,397 s each on 4 vCPUs (AMD EPYC, Intel Xeon).", "r²SCAN relaxation, 126 runs (168 atoms): 108 to 1,826 s each on 16 vCPUs (AMD EPYC, Intel Xeon).", "HSE06 single point, 4 runs (168 atoms): 455 to 894 s each on 16 vCPUs (AMD EPYC, Intel Xeon)."]}